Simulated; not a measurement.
{"formula": "SnF2", "space_group": "P2_12_12_1", "property": "Mössbauer parameters", "of": {"nucleus": "119Sn"}, "method": {"name": "r²SCAN", "program": "dft", "known_error": "In our tests its isomer shifts missed 27 measured ones by 0.12 mm/s on average, and its splittings were typically a quarter off, and too large for tin(II)."}, "notes": ["The parameters are for atoms at rest. The splitting has the sign of eQVzz, for the excited nucleus's tabulated quadrupole moment Q of −132 mb (Stone, IAEA, INDC(NDS)-0833, 2021).", "The isomer shift is against CaSnO₃ or SnO₂, from the density at the nucleus by a straight line that is fitted to measured shifts. How well it ranks similar crystals hasn't been tested.", "Spin–orbit coupling is left out, which can move the gradients at and beside Sn. In our tests it moved some heavy elements' by next to nothing, and Bi's in Bi₂Se₃ by over half.", "The remaining notes are on the crystal's structure and ground state.", "The gap of a halide in r²SCAN is typically 25 to 35% too narrow, by our tests."], "structure": {"cell": {"a": 4.939, "b": 5.167, "c": 8.584}, "sites": [["Sn", "4a", 0.2445, -0.0006, 0.3773], ["F", "4a", 0.0441, 0.6249, 0.4698], ["F", "4a", 0.1036, 0.2633, 0.7159]], "relaxed_in": "r²SCAN", "starting_structure": "a calculated one from the Materials Project"}, "values": {"sites": {"Sn": {"isomer_shift_mm_per_s": 3.5, "quadrupole_splitting_mm_per_s": 1.84, "Vzz_1e21_V_per_m2": -22.1, "asymmetry": 0.18, "Vzz_axis": "at 43° to its shortest bond (to F)"}}}, "ground_state": {"method": "r²SCAN", "program": "dft", "energy_above_hull_meV_per_atom": 0, "magnetic_order": "none"}, "notes_on_the_results": {"notes": ["By Löwdin's projections, Sn's valence shell holds 1.77 s and 1.12 p electrons, of which the p orbital along the axis of Vzz holds 0.51 electrons, and the two across it 0.30 each on average. These counts move charge from anions to cations, so they compare only between sites with like neighbours, and to about 0.03 electron. They can explain a change of tens of percent in a gradient, but no smaller one. In a few test crystals an s electron was worth about +3.6 mm/s of shift, and a p electron −0.4."]}, "run_times": {"this_property": ["r²SCAN single point with electric field gradients (12 atoms, 180 k-points): 13 s on 4 vCPUs (AMD EPYC).", "r²SCAN single point (12 atoms, 180 k-points): 19 s on 4 vCPUs (AMD EPYC).", "Together these used 2.1 vCPU-minutes."]}}